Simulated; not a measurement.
{"formula": "KLiCrCl6", "space_group": "C2", "property": "magnetic ground state among collinear orders", "method": {"name": "r²SCAN+U+rVV10 (U = 1 eV on Cr)", "program": "dft", "known_error": "On oxides and halides with a U in our tests, it told rightly whether a magnet has a net moment or is an antiferromagnet in 158 of 184, missed measured ordered moments by 0.3 μB on average, and gave an order to 10 of 11 that really have none. Its competing phases and elements may have used any of our builds. Put on one zero, their energies agreed within 0.13 meV per atom in nine of ten, but about one magnetic run in fifty ended in another state."}, "notes": ["The moments are spins alone, and a site's is that within a sphere whose radius is about 0.4 of its atom's shortest bond.", "A label such as Cl1 counts that element's sites, in the structure's order.", "In our tests on five chlorides and bromides, the gap in r²SCAN with a U was up to 1.5 eV too narrow.", "With a U, an order of the d orbitals can distort a crystal far more than it really does."], "caution": "Some of these results are doubtful; see the notes after them.", "structure": {"cell": {"a": 6.303, "b": 10.709, "c": 6.766, "beta": 90.03}, "sites": [["K", "2a", 0, 0, 0], ["Li", "2b", 0, 0.6705, 0.5], ["Cr", "2b", 0, 0.335, 0.5], ["Cl", "4c", 0.1373, 0.4897, 0.6954], ["Cl", "4c", 0.1715, 0.1873, 0.6978], ["Cl", "4c", 0.21, 0.8186, 0.7034]], "relaxed_in": "r²SCAN+U+rVV10 (U = 1 eV on Cr)", "starting_structure": "a calculated one from the Alexandria database"}, "values": {"magnetic_order": "ferromagnetic", "kind_of_order_is_decided_in_this_method": false, "net_moment_μB_per_formula_unit": 2.0, "magnetisation_T": 0.1, "site_moments_μB": {"Cr": 2.26, "Cl1": -0.08, "Cl3": -0.07, "Cl2": -0.06}, "list_of_orders": [{"order": "parallel spins", "energy_meV_per_magnetic_atom": 0}, {"order": "spins opposed in none of the Cr–Cr pairs at 6.21 Å and all at 6.77 Å", "energy_meV_per_magnetic_atom": 0.3}, {"order": "spins opposed in 1/4 of the Cr–Cr pairs at 6.21 Å and all at 6.77 Å", "energy_meV_per_magnetic_atom": 5.8}, {"order": "spins opposed in half of the Cr–Cr pairs at 6.21 Å and all at 6.77 Å", "energy_meV_per_magnetic_atom": 10.3}, {"order": "spins opposed in all of the Cr–Cr pairs at 6.21 Å and all at 6.77 Å", "energy_meV_per_magnetic_atom": 14.8}]}, "ground_state": {"method": "r²SCAN+U+rVV10", "program": "dft", "energy_above_hull_meV_per_atom": 116}, "notes_on_the_results": {"notes": ["By their coarse meshes of k-points, the list's energies can be several meV off.", "The crystal's relaxation began in space group P312 with 9 atoms in the primitive cell, and didn't keep that symmetry.", "The magnetic order is undecided, since the lowest states are too close to rank with confidence. One of them has opposed spins and no net moment, and the values are for another.", "This is the lowest state found from eight collinear starts. The list's distances and energies, per Cr, are from rougher runs with fewer k-points, on the structure relaxed from parallel spins. With the full k-points, and relaxed only where that promised a gain, the best other state lies 0.3 meV per Cr higher. The list leaves out further states, from +10.6 up.", "The electrons with a U may settle in several states, and this is the lowest that a search found in this cell. The orbitals with a U have less symmetry than the starting structure, and the atoms were free to follow. A run that starts from free atoms' orbitals, with high parallel spins, ends instead in a metal. That lies 5 meV per atom above the lowest state that a search of the orbitals finds, with both on a starting guess that a learned potential had relaxed and DFT hadn't."]}}